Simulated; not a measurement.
{"formula": "Rb2WCl4F2", "space_group": "C2/m", "property": "relaxed structure and formation energy", "method": {"name": "r²SCAN+U+rVV10 (U = 3 eV on W)", "program": "dft", "known_error": "On oxides and halides with a U in our tests, it missed measured formation enthalpies by 0.03 eV per atom and volumes by 2% on average. Its competing phases and elements may have used any of our builds. Put on one zero, their energies agreed within 0.13 meV per atom in nine of ten, but about one magnetic run in fifty ended in another state."}, "notes": ["A learned potential took the relaxation's first steps, and DFT finished it. No distortion of lower symmetry was looked for, except any that an order of spins or orbitals brings, so the crystal may be unstable against one.", "The values with spin–orbit coupling rest on a further run, with no atom moved and the spins started along c. All the others leave it out.", "The hull is built from a list of measured and predicted phases of these elements, in the same method. Most of those were relaxed by a learned potential and then loosely by DFT, which in a few left the potential's cell as it was.", "The energies of the metals with a U, and of O₂, F₂ and Cl₂, each have a shift that is fitted to measured formation enthalpies.", "In our tests on fluorides of Cr and Co, the method favoured the metal's higher valence by about 0.2 eV per metal atom, which bears on the energy above the hull.", "The formation energy is relative to bcc Rb, W's fitted energy, Cl₂'s fitted energy and F₂'s fitted energy.", "Our list of phases has no other structure of this formula, so none was compared.", "Its gap is called direct or indirect in the zone of the magnetic cell, which is twice as large as the crystal's primitive cell and folds its bands.", "The formation energy isn't corrected for spin–orbit coupling.", "The magnetic orders were compared without spin–orbit coupling, which is strong on W, and can change which is lowest.", "r²SCAN+U+rVV10 can choose the wrong magnetic order, or give one to a crystal that really has none."], "caution": "Some of these results are doubtful; see the notes after them.", "values": {"formation_energy_eV_per_atom": -2.117, "energy_above_hull_meV_per_atom": 6, "band_gap_eV": 2.0, "gap_is_direct": false, "least_direct_gap_eV": 2.09, "density_g_per_cm3": 4.14, "volume_Å3_per_atom": 23.83, "magnetic_order": "antiferromagnetic", "kind_of_order_is_decided_in_this_method": true, "net_moment_μB_per_formula_unit": 0.0, "band_gap_with_spin_orbit_eV": 1.99, "dimensions_of_bonding": 3, "is_polar": false, "nearest_neighbours_Å": {"W–F": 1.94, "W–Cl": 2.41, "Rb–F": 2.84}, "neighbours": {"Rb": "3 F (1 at 2.84 and 2 at 3.51 Å) and 8 Cl at 3.33 to 3.42 Å", "W": "2 F at 1.94 Å (180° apart) and 4 Cl at 2.41 Å [WF₂Cl₄ octahedron]", "Cl": "1 W at 2.41 Å and 4 Rb at 3.33 to 3.42 Å", "F": "1 W at 1.94 Å and 3 Rb (1 at 2.84 and 2 at 3.51 Å)"}, "lowest_mixture_of_other_formulas": [{"formula": "Rb2WCl6", "space_group": "Fm-3m", "share_of_atoms": 0.667, "formation_energy_eV_per_atom": -1.689, "structure_is_from": "the Materials Project"}, {"formula": "Rb2WF6", "space_group": "P-3m1", "share_of_atoms": 0.333, "formation_energy_eV_per_atom": -2.99, "structure_is_from": "our own calculations"}], "energy_above_that_mixture_meV_per_atom": 6}, "structure": {"cell": {"a": 11.199, "b": 6.986, "c": 5.584, "beta": 101}, "sites": [["Rb", "4i", 0.3337, 0, 0.6771], ["W", "2a", 0, 0, 0], ["Cl", "8j", 0.0976, 0.2454, 0.8016], ["F", "4i", 0.1388, 0, 0.2683]], "relaxed_in": "r²SCAN+U+rVV10 (U = 3 eV on W)", "before_relaxation": {"source": "a calculated one from the Alexandria database", "space_group": "C2/m", "cell": {"a": 11.592, "b": 7.275, "c": 5.854, "beta": 102.43}, "sites": [["Rb", "4i", 0.3287, 0, 0.6828], ["W", "2a", 0, 0, 0], ["Cl", "8j", 0.0935, 0.2408, 0.809], ["F", "4i", 0.1398, 0, 0.2662]]}}, "notes_on_the_results": {"notes": ["Occupations of the d shells' natural orbitals, out of 1 for each spin, with U = 3 eV on W: W, majority 0.99, 0.98, 0.38, 0.32, 0.22 and minority 0.35, 0.29, 0.18, 0.15, 0.14.", "The electrons with a U may settle in several states, and this is the lowest that a search found in this cell.", "The gap in r²SCAN+U+rVV10 may be too narrow, but a U on Mo or W can also open a gap in a crystal that is really a metal."]}, "run_times": {"relaxation_and_ground_state": ["The learned potential PET-MAD, first guess at the structure, which DFT may not use (9 atoms): 12 s on 4 vCPUs (AMD EPYC).", "r²SCAN+U+rVV10 single point, 13 runs: from 6 s (9 atoms, 30 k-points, light settings) to 20 s (9 atoms, 192 k-points) on 4 vCPUs (Intel Xeon), summing to 3.0 min.", "r²SCAN+U+rVV10 single point, 6 runs (spin-polarised): from 5 s (18 atoms, 16 k-points, light settings) to 25 s (18 atoms, 96 k-points) on 16 vCPUs, summing to 84 s.", "r²SCAN+U+rVV10 search for the lowest filling of the orbitals, 2 runs (12 k-points, spin-polarised, light settings): 39 s (18 atoms) and 5.8 min (9 atoms) on 4 vCPUs (Intel Xeon).", "r²SCAN+U+rVV10 relaxation, 2 runs (9 atoms, 50 k-points, 6 steps): 10 s (spin-polarised) and 39 s on 16 vCPUs.", "r²SCAN+U+rVV10 single point with band energies, 3 runs (18 atoms, spin-polarised): from 6 s (18 k-points, bands at 12 k-points) to 30 s (96 k-points, bands at 105 k-points) on 16 vCPUs (AMD EPYC), summing to 62 s.", "r²SCAN+U+rVV10+SOC single point with band energies (18 atoms, 18 k-points, bands at 12 k-points): 20 s on 16 vCPUs (AMD EPYC).", "Together these used 96 vCPU-minutes."]}}